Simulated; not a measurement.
{"step": "PtO(acac)* → Pt(acac)* + O*", "abbreviations": {"acac": "acetylacetonate, C5H7O2"}, "face": "Pt(111)", "about": "Part of a network of reactions for the thermal atomic layer deposition of Pt on itself. The slab was cut from the crystal at rev-vdW-DF2's lattice (a = 3.954 Å), and is 6.8 Å thick, with its lowest 50% of atoms held. In rev-vdW-DF2's tests of this slab with Cl, CO and an adatom, a finer k-mesh than the energies' moved an energy of adsorption by up to 0.02 eV (1.5%), a wider cell (where the site was the same) by 0.03 eV (1.7%), and more held layers by 0.04 eV (2.7%), where the percentages are of those energies' mean size.", "method": "Plane-wave PAW DFT in our DFT code. rev-vdW-DF2 made the structures and vibrations, from starts that learned potentials proposed, and r²SCAN+rVV10, optB88-vdW and RPBE are single points on those structures. optB88-vdW is close kin to rev-vdW-DF2, so their agreement shows little, and RPBE has no dispersion, so it binds large fragments too weakly. A star marks what is adsorbed. Each fragment is alone in its cell on a clean face, where a film that grows is crowded and rough. Energies are electronic, with no zero-point energy unless they say so. The slab is Pt76, with its lowest 38 atoms held, in a cell of 1.29 nm² by 25 Å, with a dipole correction. Its k-mesh is 2×2 shifted for structures and 3×3 shifted for energies, which are extrapolated from a Gaussian smearing of 0.2 eV. Each energy had a search for lower electronic states. rev-vdW-DF2's also tested for a magnet, and the other methods have spin only where it found one. Wavenumbers are with the slab held still, so by the reduced mass the stretch of a bond to one of its atoms is too low, by up to about half where that atom is much the lighter. Reactants and products are each at their lowest found, and apart, from runs that aren't among those timed here. Atoms count as bonded within 1.22 times the sum of their covalent radii plus 0.1 Å, and hollows of different stacking aren't told apart.", "search": "The learned potential PET-MAD began 18 scans and 40 guesses with the bonds half made, and refined the lowest, which it also tried at 24 other places. Another learned potential climbed from 32 copies of the lowest tops. DFT tried 4 of the lowest paths, and a lower one may exist. Moves between sites and conformers are taken to be faster than the step. One calculator jumped between all these structures, which is the likely cause of any warning on its trajectory's energy.", "known_errors": ["Against 15 barriers of small molecules on Ru, Rh, Ir and NiAl, derived from measurements (three are those of functionals that match molecular beams, one of them RPBE), the mean absolute error was 0.41 eV (46% of the mean size) in rev-vdW-DF2, 0.50 (55%) in r²SCAN+rVV10, 0.35 (39%) in optB88-vdW and 0.16 (18%) in RPBE. On average rev-vdW-DF2 put the 7 from the gas 0.56 eV (77%) too low, the 5 splittings on the surface 0.29 eV (31%) too low and the 3 recombinations 0.28 eV (22%) too high. In rev-vdW-DF2, 29 differences between them of over 0.2 eV (0.87 on average) were 58% off, and 86% had the right sign. So rev-vdW-DF2 missed our pass mark (0.2 eV and 25%, with differences under 50% off and 85% right in sign). RPBE met it. Trends between faces are barely tested. No measured case had a halogen, a precursor or a large ligand, or was on Mo or a silicide.", "In all 26 whole reactions that were checked against tabulated enthalpies (of metal halides, carbonyls and RuO₄), all four methods put the way from the gaseous precursor to the film too far uphill, by a mean 1.6 to 1.9 eV a molecule (47% to 57% of the mean size). Their spread doesn't show this error, and how it's shared among the steps is unknown.", "A random 162 steps were searched again on PET-MAD alone, about three times as hard and from another seed. In rev-vdW-DF2 its top was over 0.1 eV lower (about 14% of a typical barrier) in 24, and that much higher in 11. Only 10 of the lower ones were converged saddles that lead to the products, and those were at most 0.5 eV lower.", "As a test of the program alone, VASP made r²SCAN+rVV10 single points on the same structures for 1099 steps of smaller fragments without spin. Its barriers differed from our DFT code's by a mean 0.004 eV (0.6% of their mean size), and by at most 0.03."], "outcome": "The top is a saddle that was converged on DFT's forces, with a negative curvature along its mode. DFT relaxations from its two sides gave the structures before and after it. Those could stop at 0.05 eV/Å, so either may be a shelf and no true minimum.", "top_above_the_reactants_eV": {"rev-vdW-DF2": 0.65, "r²SCAN+rVV10": 0.77, "optB88-vdW": 0.65, "RPBE": 0.1, "range": "0.67 eV, 124% of their mean size (0.12 eV without RPBE)"}, "reaction_energy_eV": {"rev-vdW-DF2": -0.07, "r²SCAN+rVV10": -0.05, "optB88-vdW": -0.06, "RPBE": -0.71, "range": "0.66 eV, 297% of their mean size (0.02 eV without RPBE)", "signs": "agree"}, "rates": {"about": "By transition-state theory, at kT/h over the highest in free energy of the top and the two sides, with no tunnelling, diffusion or count of equivalent paths. Where two fragments meet, a constant is per site, and is to be multiplied by both coverages. The adsorbate's atoms vibrate harmonically on a rigid slab, with imaginary modes and those under 50 cm⁻¹ raised to that, which understates the entropy of what is loosely bound.", "°C": [200, 300, 400], "forward": {"rev-vdW-DF2_zero_point_change_to_the_top_eV": -0.01, "rev-vdW-DF2_prefactor_over_the_top_at_300_°C_per_s": "5.7e+13", "log10_rate_constant_per_s": {"rev-vdW-DF2": [6.9, 8.1, 9.0], "r²SCAN+rVV10": [5.6, 7.1, 8.1], "optB88-vdW": [6.9, 8.2, 9.0], "RPBE": [12.8, 13.0, 13.1], "range": [7.2, 5.9, 5.0], "range_without_RPBE": [1.3, 1.1, 0.9]}}, "backward": {"rev-vdW-DF2_zero_point_change_to_the_top_eV": -0.02, "rev-vdW-DF2_prefactor_over_the_top_at_300_°C_per_s": "7.7e+12", "log10_rate_constant_per_s": {"rev-vdW-DF2": [5.4, 6.8, 7.7], "r²SCAN+rVV10": [4.4, 5.9, 7.0], "optB88-vdW": [5.5, 6.8, 7.8], "RPBE": [4.4, 5.9, 7.0], "range": [1.1, 0.9, 0.8], "range_without_RPBE": [1.1, 0.9, 0.8]}}}, "in_rev-vdW-DF2": {"apart": {"PtO(acac)*": "Pt to 2 Pt; C to 1 Pt; O to 1 Pt", "Pt(acac)*": "Pt to 3 Pt", "O*": "O to 3 Pt"}, "along_the_path": {"before": {"eV_against_the_top_on_the_structures_mesh": -0.33, "parting_Pt1–O16_Å": 1.99, "bonded": "Pt to 3 Pt; O to 2 Pt"}, "top": {"eV_against_the_top_on_the_structures_mesh": 0.0, "parting_Pt1–O16_Å": 2.38, "bonded": "Pt to 3 Pt; O to 2 Pt"}, "after": {"eV_against_the_top_on_the_structures_mesh": -0.58, "parting_Pt1–O16_Å": 3.29, "bonded": "Pt to 3 Pt; O to 3 Pt"}}, "at_the_top": {"bonds_to_the_slab_Å": {"Pt1–Pt(s)": [2.58, 2.62, 2.74], "O16–Pt(s)": [2.04, 2.07]}, "own_bonds_Å": {"C2–C6": 1.5, "Pt1–O7": 2.07, "C6–O7": 1.28, "C6–C8": 1.41, "C8–C10": 1.4, "C10–C11": 1.5, "Pt1–O15": 2.01, "C10–O15": 1.3}, "bader_charge_e": -0.4, "bader_charges_e": {"Pt1": 0.63, "C2": 0.02, "C6": 0.75, "O7": -1.03, "C8": -0.04, "C10": 0.7, "C11": 0.02, "O15": -1.0, "O16": -0.71}, "work_function_eV": {"clean": 5.95, "with_it": 4.92}, "d_band_centre_of_the_bonded_atoms_when_clean_eV": -2.18, "largest_move_of_a_slab_atom_Å": 0.15, "wavenumbers_cm-1": "242i 15 37 46 59 88 91 110 115 146 158 171 219 254 274 332 414 442 443 532 601 638 677 776 923 936 1000 1009 1012 1014 1179 1248 1342 1343 1360 1407 1414 1424 1432 1494 1521 2924 2944 3002 3013 3057 3059 3115", "structure_Å": "Pt1 0.00 0.00 2.01; C2 -3.42 0.01 4.61; H3 -4.16 -0.12 3.79; H4 -3.30 -0.97 5.09; H5 -3.81 0.74 5.33; C6 -2.12 0.45 4.00; O7 -1.52 -0.47 3.34; C8 -1.68 1.78 4.16; H9 -2.32 2.43 4.75; C10 -0.48 2.32 3.70; C11 -0.11 3.74 4.02; H12 -0.19 4.33 3.09; H13 -0.76 4.18 4.78; H14 0.94 3.79 4.33; O15 0.40 1.72 2.97; O16 0.27 -2.27 1.35; Pt(s) 1.58 0.39 0.01; Pt(s) -1.12 1.50 0.01; Pt(s) -0.89 -1.35 -0.05; Pt(s) 1.89 -2.40 0.08"}}, "run_times": ["a search for a fragment's poses with the learned potential PET-MAD (92 atoms): 1,039 s on 16 vCPUs (AMD EPYC).", "a search for a step's saddles with the learned potential PET-MAD (92 atoms): 743 s on 16 vCPUs (Intel Xeon).", "rev-vdW-DF2 search for a saddle and its ends in our DFT code, with the learned potential PET-MAD choosing the steps, 2 runs (92 atoms): 1,430 to 3,021 s each on 16 vCPUs (AMD EPYC, Intel Xeon).", "rev-vdW-DF2 relaxation of a slab in our DFT code (76 atoms): 85 s on 16 vCPUs (Intel Xeon).", "rev-vdW-DF2 single point on a slab in our DFT code, with a search for lower electronic states, 3 runs (76 to 92 atoms): 26 to 975 s each on 16 vCPUs (AMD EPYC, Intel Xeon).", "r²SCAN+rVV10 single point on a slab in our DFT code, with a search for lower electronic states, 2 runs (76 to 92 atoms): 201 to 696 s each on 16 vCPUs (AMD EPYC, Intel Xeon).", "optB88-vdW single point on a slab in our DFT code, with a search for lower electronic states, 2 runs (76 to 92 atoms): 106 to 116 s each on 16 vCPUs (AMD EPYC, Intel Xeon).", "RPBE single point on a slab in our DFT code, with a search for lower electronic states, 2 runs (76 to 92 atoms): 88 to 168 s each on 16 vCPUs (Intel Xeon).", "searches for saddles and their ends with a learned potential, and not DFT (92 atoms): 11 s on one shared H100.", "rev-vdW-DF2 force constants of an adsorbate by finite differences in our DFT code, 3 runs (92 atoms): 864 to 1,356 s each on 16 vCPUs (Intel Xeon)."]}